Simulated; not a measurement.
{"formula": "LiSrB3S6", "space_group": "Cc", "property": "large polarons", "method": {"name": "r²SCAN, by Fröhlich's model and Feynman's solution of it, from the band masses, the Born charges and the vibrations at Γ", "program": "dft", "known_error": "In our tests on six simple semiconductors and halides, the electrons' coupling lay within 20% of the value that follows from measurements in five (listed by Devreese, arXiv:cond-mat/0004497) and was half of it in CuCl (whose measured phonon we took from memory), and holes, edges of d or f bands and compounds of Pb, Bi or Po weren't tested."}, "notes": ["Masses are in electron masses, at the polar phonons' energy from each band edge, and α is the Fröhlich coupling. The model leaves out short-range forces, which can trap a carrier whatever its α.", "Here k is in the reciprocal vectors of the cell that is given.", "The remaining notes are on the crystal's structure and ground state.", "The gap in r²SCAN is typically 20 to 30% too narrow, by our tests."], "values": {"electron_frohlich_coupling": 3.65, "electron_polaron_binding_meV": 116, "electron_polaron_mass_m_e": 6.4, "hole_frohlich_coupling": 3.46, "hole_polaron_binding_meV": 109, "hole_polaron_mass_m_e": 4.7, "mean_longitudinal_polar_phonon_meV": 30}, "structure": {"cell": {"a": 15.004, "b": 8.747, "c": 7.938, "beta": 116.83}, "sites": [["Li", "4a", 0, 0.1065, 0], ["Sr", "4a", 0.1612, 0.3802, 0.4601], ["B", "4a", 0.2007, 0.0387, 0.8903], ["B", "4a", 0.3268, 0.3201, 0.9063], ["B", "4a", 0.4226, 0.0068, 0.9948], ["S", "4a", 0.0296, 0.392, 0.0381], ["S", "4a", 0.0872, 0.0488, 0.3564], ["S", "4a", 0.2043, 0.246, 0.8622], ["S", "4a", 0.3058, 0.0892, 0.4465], ["S", "4a", 0.3235, 0.4839, 0.343], ["S", "4a", 0.4422, 0.212, -0.0025]], "relaxed_in": "r²SCAN", "starting_structure": "a measured one from the Crystallography Open Database"}, "ground_state": {"method": "r²SCAN", "program": "dft", "energy_above_hull_meV_per_atom": 0, "magnetic_order": "none"}, "notes_on_the_results": {"notes": ["ε∞ is 4.07 and ε₀ is 6.98, and 1/ε∞ − 1/ε₀, as a mean over directions, is 0.104. The longitudinal polar modes that screen most lie between 13 and 115 meV. One mean stands for them only roughly.", "Electrons, at a point near k = (0.5, 0.3, −0.22): the conductivity mass is 2.6, and α uses ⟨√m⟩² = 2.3. Summed over the polar modes, α is 3.65, and with a mean phonon of 30 meV the length √(ħ/2mω) is 7.4 Å. The polaron is bound by 116 meV, and its mass is 6.4. With the band's anisotropy, the coupling adds to the polaron's mass, to first order, as α = 4.04 would in a round band. By direction and band, the masses run from about 1.2 to 5.5 or more, so one mass stands for them only roughly. The band is no ellipsoid, and by a rough estimate its warping could change the polaron's mass by a tenth to a fifth.", "Holes, at a point near k = (0, 0.59, 0): the conductivity mass is 2.0, and α uses ⟨√m⟩² = 2.1. Summed over the polar modes, α is 3.46, and with a mean phonon of 30 meV the length √(ħ/2mω) is 7.9 Å. The polaron is bound by 109 meV, and its mass is 4.7. With the band's anisotropy, the coupling adds to the polaron's mass, to first order, as α = 3.91 would in a round band. By direction and band, the masses run from about 1.0 to 6.8 or more, so one mass stands for them only roughly.", "Each band within 0.12 eV of an edge is calculated out to 0.4 Å⁻¹ from it, and interpolated smoothly between the calculated directions. The conductivity mass is from the carriers' mean squared speed in those bands, by Boltzmann's weights. Their kT is set to two fifths of the phonons' energy, so that a parabolic band's current would be carried at that energy.", "For the coupling and the range of masses, a band is taken as a parabola in each direction, which understates α and the polaron's mass where it flattens further out. Where it doesn't reach the phonons' energy, the parabola is fitted where it comes nearest to that, and is rough. In the coupling, a split-off band counts by its Boltzmann factor at 300 K, or is left out if it's over 0.04 eV away and flat in some direction. A polaron's mass is the conductivity mass times the factor that Feynman's whole solution gives for the ellipsoid that best fits its band."]}, "run_times": {"this_property": ["r²SCAN DFPT Γ-point phonons, permittivity and Born charges with their ground state (22 atoms, 24 k-points, further k-points of its own for the field's response): 74 s on 16 vCPUs (AMD EPYC).", "r²SCAN single point with band energies, 2 runs (22 atoms, 24 k-points): 33 s (bands at 197 k-points) and 42 s (bands at 393 k-points) on 16 vCPUs (AMD EPYC).", "r²SCAN single point with band energies, 2 runs (22 atoms, 24 k-points, bands at 1 k-point): 11 to 13 s each on 4 vCPUs (AMD EPYC).", "Together these used 41 vCPU-minutes."]}}